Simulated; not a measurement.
{"material": "ZnO with Li on 4.17% of the cation sites and Sc on 4.17% of the cation sites, stress-free", "series": ["ZnO with 2 Li on cation sites and 2 X on cation sites, in a cell of 48 formula units, stress-free: the element X changes", "ZnO with n Li on cation sites and n Sc on cation sites, in a cell of 48 formula units, stress-free: the number n changes"], "method": "Plane-wave PAW DFT in our DFT code, with static nuclei, in a neutral periodic cell of 48 formula units, Zn44Li2Sc2O48. Structures were searched with the learned potential PET-MAD, which also proposed the steps, and relaxed on r²SCAN+rVV10's forces at the k-point (¼, ¼, ¼). Values in r²SCAN, PBEsol and LDA are each relaxed again in that functional, on its own lattice, and HSE06's are single points on the r²SCAN+rVV10 structures. Energies, gaps and charges are taken on four k-points that include Γ, after a search for lower electronic states, which also tries spin in the main method, and in the others if the gap is narrow. A gap is between the last filled and the first empty level there, a defect's included. The smooth cutoff is centred at 570 eV, or 510 eV in HSE06. The cell's size and c/a are free, and it keeps its hexagonal or cubic shape. The cations are in one fixed quasi-random arrangement. Coordinations are Hoppe's effective ones, with their weighted bond lengths. The layered structure is the wurtzite's own cell, relaxed with each column's mean buckling held at zero, so it needn't be a minimum. Rock salt and zinc blende have a quasi-random arrangement of their own. Two cells' levels are lined up by the mean electrostatic potential at their O atoms. There is no vibrational, surface or interface energy.", "known_errors": ["The checks against measurements give mean differences, for r²SCAN+rVV10 unless another method is named. Our marks were set beforehand. A value's is in brackets, and changes between compositions or stresses have to be within 50% of their size, with 80% going the right way.", "The lattice constant a, against AlScN and GaScN films: 0.8% off on 13 values (mark 1%); the changes are 31% off; 9 of 9 go the right way. This met our marks.", "The ratio c/a, against AlScN, AlBN, GaScN and ZnMgO films: 0.9% off on 20 values (mark 1.5%); the changes are 33% off; 12 of 12 go the right way. This met our marks.", "The HSE06 gap, against AlScN, AlBN, AlYN and ZnMgO films: 12% off on 13 values (mark 10%); the changes are 39% off; 7 of 8 go the right way. This missed our marks.", "The dopant's share past which rock salt is lower than wurtzite, against where it first appears in films: 33% off on 4 values (mark 25%). This missed our marks. It's 49% against 35 to 40% in AlScN, 37% against 58% in ZnMgO, and 19% against 30% in AlCrN.", "Other dopants weren't checked, nor the effects of vacancies or strain.", "VASP's r²SCAN+rVV10 differs by 1% on 7 energies (of 339 meV per formula unit on average).", "In undoped crystals, on 33 energies (of 350 meV per formula unit on average), the differences from the RPA are 3% for r²SCAN+rVV10, 5% for r²SCAN, 9% for PBEsol, 6% for LDA and 4% for HSE06.", "A doped cell's stress-free phases are searched twice, the second time harder. So a lower form may remain.", "Another quasi-random arrangement of the dopants changed 36 energies between phases by 5% on average, and 27 meV per formula unit at most."], "energy_over_the_wurtzite_phase_meV_per_formula_unit": {"layered hexagonal (held flat)": {"r²SCAN+rVV10": 79.9, "r²SCAN": 90.7, "PBEsol": 94.0, "LDA": 94.1, "HSE06": 101.8, "methods_agree_on_the_sign": "yes"}, "rock salt": {"r²SCAN+rVV10": 103.0, "r²SCAN": 155.5, "PBEsol": 172.7, "LDA": 160.2, "HSE06": 209.9, "methods_agree_on_the_sign": "yes"}, "zinc blende": {"r²SCAN+rVV10": 28.1, "r²SCAN": 28.4, "PBEsol": 23.5, "LDA": 23.1, "HSE06": 33.8, "methods_agree_on_the_sign": "yes"}}, "lowest_of_these": {"r²SCAN+rVV10": "wurtzite", "r²SCAN": "wurtzite", "PBEsol": "wurtzite", "LDA": "wurtzite", "HSE06": "wurtzite"}, "changes": {"from": "ZnO, stress-free", "the layered hexagonal (held flat) phase's energy over the wurtzite phase's, in meV per formula unit": {"r²SCAN+rVV10": -27.7, "r²SCAN": -28.1, "PBEsol": -27.7, "LDA": -30.3, "HSE06": -29.4, "methods_agree_on_the_sign": "yes"}, "the rock salt phase's energy over the wurtzite phase's, in meV per formula unit": {"r²SCAN+rVV10": -48.7, "r²SCAN": -50.4, "PBEsol": -51.5, "LDA": -56.5, "HSE06": -53.5, "methods_agree_on_the_sign": "yes"}, "the zinc blende phase's energy over the wurtzite phase's, in meV per formula unit": {"r²SCAN+rVV10": 10.7, "r²SCAN": 10.4, "PBEsol": 9.5, "LDA": 9.9, "HSE06": 10.9, "methods_agree_on_the_sign": "yes"}, "the wurtzite phase's gap, in eV": {"r²SCAN+rVV10": 0.16, "r²SCAN": 0.16, "PBEsol": 0.18, "LDA": 0.17, "HSE06": 0.12, "methods_agree_on_the_sign": "yes"}, "the wurtzite phase's last filled and first empty levels, in eV": {"HSE06": [0.02, 0.14]}}, "phases": {"wurtzite": {"search": "PET-MAD relaxed 51 starts, of which 51 kept this phase, and r²SCAN+rVV10 refined 2.", "r²SCAN+rVV10": {"a_A": 3.234, "c_A": 5.18, "c_over_a": 1.602, "mean_u": 0.3814, "least_and_most_buckling_of_a_column_A": [0.58, 0.63], "volume_per_cation_site_A3": 23.46, "by_element": {"Zn": {"coordination": 4.0, "bond_A": 1.966, "bader_charge_e": 1.29}, "Li": {"coordination": 4.0, "bond_A": 1.969, "bader_charge_e": 0.89}, "Sc": {"coordination": 4.0, "bond_A": 1.987, "bader_charge_e": 2.02}, "O": {"coordination": 4.0, "bond_A": 1.968, "bader_charge_e": -1.3}}}, "r²SCAN": {"a_A": 3.244, "c_A": 5.198}, "PBEsol": {"a_A": 3.237, "c_A": 5.2}, "LDA": {"a_A": 3.195, "c_A": 5.139}, "gap_eV": {"r²SCAN+rVV10": 1.37, "r²SCAN": 1.42, "PBEsol": 0.9, "LDA": 0.98, "HSE06": 2.69}}, "layered hexagonal (held flat)": {"r²SCAN+rVV10": {"a_A": 3.418, "c_A": 4.442, "c_over_a": 1.3, "mean_u": 0.5, "least_and_most_buckling_of_a_column_A": [0.0, 0.0], "volume_per_cation_site_A3": 22.47, "by_element": {"Zn": {"coordination": 4.4, "bond_A": 2.023, "bader_charge_e": 1.31}, "Li": {"coordination": 4.2, "bond_A": 2.034, "bader_charge_e": 0.9}, "Sc": {"coordination": 4.8, "bond_A": 2.039, "bader_charge_e": 2.04}, "O": {"coordination": 4.4, "bond_A": 2.025, "bader_charge_e": -1.32}}}, "r²SCAN": {"a_A": 3.424, "c_A": 4.467}, "PBEsol": {"a_A": 3.416, "c_A": 4.479}, "LDA": {"a_A": 3.376, "c_A": 4.415}, "gap_eV": {"r²SCAN+rVV10": 1.47, "r²SCAN": 1.53, "PBEsol": 1.01, "LDA": 1.11, "HSE06": 2.74}, "last_filled_and_first_empty_levels'_shifts_from_the_wurtzite_phase_eV": {"HSE06": [0.0, 0.05]}}, "rock salt": {"search": "PET-MAD relaxed 51 starts, of which 51 kept this phase, and r²SCAN+rVV10 refined 2.", "r²SCAN+rVV10": {"a_A": 4.258, "volume_per_cation_site_A3": 19.3, "by_element": {"Zn": {"coordination": 5.9, "bond_A": 2.125, "bader_charge_e": 1.33}, "Sc": {"coordination": 6.0, "bond_A": 2.108, "bader_charge_e": 2.07}, "Li": {"coordination": 5.8, "bond_A": 2.172, "bader_charge_e": 0.9}, "O": {"coordination": 5.9, "bond_A": 2.127, "bader_charge_e": -1.35}}}, "r²SCAN": {"a_A": 4.271}, "PBEsol": {"a_A": 4.268}, "LDA": {"a_A": 4.216}, "gap_eV": {"r²SCAN+rVV10": 1.83, "r²SCAN": 1.82, "PBEsol": 1.15, "LDA": 1.38, "HSE06": 3.02}, "last_filled_and_first_empty_levels'_shifts_from_the_wurtzite_phase_eV": {"HSE06": [-0.02, 0.31]}}, "zinc blende": {"search": "PET-MAD relaxed 51 starts, of which 51 kept this phase, and r²SCAN+rVV10 refined 2.", "r²SCAN+rVV10": {"a_A": 4.544, "volume_per_cation_site_A3": 23.46, "by_element": {"Zn": {"coordination": 4.0, "bond_A": 1.965, "bader_charge_e": 1.28}, "Sc": {"coordination": 4.0, "bond_A": 1.982, "bader_charge_e": 2.01}, "Li": {"coordination": 3.9, "bond_A": 1.957, "bader_charge_e": 0.89}, "O": {"coordination": 4.0, "bond_A": 1.967, "bader_charge_e": -1.29}}}, "r²SCAN": {"a_A": 4.559}, "PBEsol": {"a_A": 4.552}, "LDA": {"a_A": 4.495}, "gap_eV": {"r²SCAN+rVV10": 1.2, "r²SCAN": 1.24, "PBEsol": 0.75, "LDA": 0.83, "HSE06": 2.44}, "last_filled_and_first_empty_levels'_shifts_from_the_wurtzite_phase_eV": {"HSE06": [0.1, -0.15]}}}, "r²SCAN+rVV10_structure_of_the_wurtzite_phase": {"cell_A": [[9.702, 0.0, 0.0], [0.0, 11.203, 0.0], [0.0, 0.0, 10.36]], "fractional_positions": {"Zn": "0.0017 0.0006 0.9980; 0.1680 0.2488 0.9979; 0.0008 0.1661 0.2491; 0.1638 0.4140 0.2467; 0.0031 0.9990 0.4997; 0.1677 0.2420 0.5002; 0.0005 0.1664 0.7488; 0.1681 0.4153 0.7540; 0.9996 0.5002 0.0006; 0.1658 0.7523 0.9988; 0.0048 0.6672 0.2535; 0.1686 0.9201 0.2540; 0.9962 0.4990 0.5037; 0.1657 0.7572 0.5021; 0.0007 0.6661 0.7502; 0.1705 0.9193 0.7453; 0.3324 0.0013 0.9950; 0.4987 0.2503 0.9935; 0.3332 0.1648 0.2523; 0.5006 0.4090 0.2449; 0.4999 0.2432 0.5039; 0.3369 0.1664 0.7436; 0.3355 0.4983 0.0021; 0.4968 0.7535 0.9952; 0.3289 0.6697 0.2480; 0.4958 0.9234 0.2543; 0.4991 0.7581 0.5059; 0.3334 0.6655 0.7537; 0.4969 0.9210 0.7455; 0.6658 0.0006 0.9984; 0.8332 0.2484 0.9981; 0.6663 0.1647 0.2483; 0.8355 0.4120 0.2504; 0.6641 0.0001 0.5001; 0.8329 0.2485 0.5010; 0.6631 0.1698 0.7480; 0.8306 0.4162 0.7507; 0.6641 0.4951 0.9921; 0.8368 0.7527 0.9965; 0.8359 0.9218 0.2519; 0.6690 0.4965 0.5108; 0.8347 0.7514 0.5055; 0.6658 0.6644 0.7554; 0.8328 0.9186 0.7497", "Li": "0.3336 0.0019 0.5001; 0.5011 0.4149 0.7554", "Sc": "0.3346 0.4973 0.5000; 0.6664 0.6669 0.2474", "O": "0.0011 0.0002 0.1885; 0.1667 0.2495 0.1888; 0.9983 0.1662 0.4390; 0.1635 0.4152 0.4400; 0.9995 0.9998 0.6902; 0.1659 0.2513 0.6899; 0.0004 0.1670 0.9395; 0.1667 0.4177 0.9439; 0.9986 0.5014 0.1923; 0.1657 0.7523 0.1900; 0.0002 0.6659 0.4433; 0.1670 0.9177 0.4401; 0.0006 0.4990 0.6928; 0.1673 0.7489 0.6918; 0.0004 0.6664 0.9414; 0.1660 0.9164 0.9377; 0.3324 0.0003 0.1852; 0.5002 0.2461 0.1864; 0.3341 0.1692 0.4385; 0.5047 0.4157 0.4374; 0.3331 0.0010 0.6883; 0.5004 0.2533 0.6901; 0.3323 0.1669 0.9367; 0.4977 0.4167 0.9437; 0.3338 0.5006 0.1979; 0.4977 0.7520 0.1903; 0.3344 0.6676 0.4411; 0.5011 0.9168 0.4400; 0.3311 0.5010 0.6885; 0.5005 0.7493 0.6944; 0.3321 0.6659 0.9440; 0.5001 0.9175 0.9382; 0.6668 0.9975 0.1892; 0.8334 0.2485 0.1892; 0.6681 0.1664 0.4380; 0.8322 0.4166 0.4401; 0.6676 0.0011 0.6904; 0.8340 0.2501 0.6905; 0.6671 0.1663 0.9394; 0.8347 0.4161 0.9422; 0.6676 0.4980 0.1901; 0.8362 0.7512 0.1916; 0.6656 0.6653 0.4401; 0.8331 0.9155 0.4411; 0.6663 0.5011 0.6956; 0.8322 0.7496 0.6943; 0.6670 0.6673 0.9500; 0.8337 0.9177 0.9408"}}, "run_times": ["one phase's search with PET-MAD, and its r²SCAN+rVV10 relaxations in our DFT code, 6 runs (96 atoms): 111 to 333 s each on 8 vCPUs (AMD EPYC 9755, Intel Xeon).", "one route's r²SCAN+rVV10 relaxations and elastic bands in our DFT code, with starts and steps from PET-MAD (96 atoms): 559 s on 8 vCPUs (AMD EPYC 9755).", "r²SCAN+rVV10 single points in our DFT code, with a search for lower electronic states and Bader charges (96 atoms): 931 s on 8 vCPUs (AMD EPYC 9755).", "the phases, bands and saddle relaxed again in r²SCAN, in our DFT code, with steps from PET-MAD (96 atoms): 382 s on 8 vCPUs (AMD EPYC 9755).", "r²SCAN single points in our DFT code, with a search for lower electronic states (96 atoms): 389 s on 8 vCPUs (AMD EPYC 9755).", "the phases, bands and saddle relaxed again in PBEsol, in our DFT code, with steps from PET-MAD (96 atoms): 404 s on 8 vCPUs (AMD EPYC 9755).", "PBEsol single points in our DFT code, with a search for lower electronic states (96 atoms): 102 s on 8 vCPUs (AMD EPYC 9755).", "the phases, bands and saddle relaxed again in LDA, in our DFT code, with steps from PET-MAD (96 atoms): 345 s on 8 vCPUs (AMD EPYC 9755).", "LDA single points in our DFT code, with a search for lower electronic states (96 atoms): 100 s on 8 vCPUs (AMD EPYC 9755).", "HSE06 single points in our DFT code, with a search for lower electronic states (96 atoms): 42 s on one H100."]}